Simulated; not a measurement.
{"formula": "CoNi2Ir", "space_group": "P2/m", "property": "Mössbauer parameters", "of": {"nucleus": "193Ir"}, "method": {"name": "r²SCAN", "program": "dft", "known_error": "These runs use the DFT code's usual PAW data, as the ground state did."}, "notes": ["The hyperfine field rests on the calculated magnetic order, leaves out its orbital and dipolar parts, which can be as large, and isn't given as a value. It has hardly been tested at this nucleus, and may be several times off.", "Spin–orbit coupling is left out, which can move the gradients at and beside Ir. In our tests it moved some heavy elements' by next to nothing, and Bi's in Bi₂Se₃ by over half.", "The gradients are those of the magnetic state, whose order, uneven filling of the orbitals or slight distortion can give a site a gradient or an asymmetry that the structure's symmetry forbids.", "The remaining notes are on the crystal's structure and ground state.", "r²SCAN puts the magnetic metals Cr, Fe and Co too low in energy beside many of their compounds, so one that has been made can seem unstable, most of all where that element is among its competing phases.", "r²SCAN can give a metal moments that are too large, or that the real one lacks, and can choose the wrong order."], "structure": {"cell": {"a": 4.371, "b": 2.581, "c": 4.383, "beta": 108.24}, "sites": [["Co", "1a", 0, 0, 0], ["Ni", "1f", 0, 0.5, 0.5], ["Ni", "1g", 0.5, 0, 0.5], ["Ir", "1e", 0.5, 0.5, 0]], "relaxed_in": "r²SCAN", "starting_structure": "a calculated one from the Alexandria database"}, "values": {"sites": {"Ir": {"isomer_shift_mm_per_s": 1.11, "quadrupole_splitting_mm_per_s": 0.84, "Vzz_1e21_V_per_m2": 5.31, "asymmetry": 0.43, "Vzz_axis": "at 70° to its shortest bond (to Co)", "contact_hyperfine_field_T": null}}}, "ground_state": {"method": "r²SCAN", "program": "dft", "energy_above_hull_meV_per_atom": 43, "magnetic_order": "ferromagnetic"}, "notes_on_the_results": {"notes": ["The parameters are for atoms at rest. Velocities are for the γ ray of 73 keV. The splitting has the sign of eQVzz, for the ground level's tabulated quadrupole moment Q of +751 mb (Stone, IAEA, INDC(NDS)-0833, 2021).", "At Ir, a coarser mesh of k-points changes the quadrupole splitting by 0.07 mm/s.", "At Ir the calculation gives a contact hyperfine field of −59.4 T, counted as positive along the crystal's net spin moment.", "By Löwdin's projections in the DFT code, Ir's d orbitals hold 8.05 electrons, and dxy + dx²−y² − (dxz + dyz)/2 − dz² is −0.05, with z along the axis of Vzz. These counts move charge from anions to cations, so they compare only between sites with like neighbours, and to about 0.03 electron. A positive imbalance makes Vzz more positive, but uneven p orbitals, which aren't counted, often outweigh it.", "The isomer shift is against Ir metal, from the density at the nucleus by a straight line that is fitted to the measured shifts of 7 sites. So few sites make the known error itself unsure, and five of them are complex ions, which we calculated in salts of our own choice."]}, "run_times": {"this_property": ["r²SCAN single point with electric field gradients (4 atoms, 21,296 k-points, spin-polarised): 3.8 min on 16 vCPUs (Intel Xeon).", "r²SCAN single point with electric field gradients on a coarser k-mesh as a check (4 atoms, 8,192 k-points, spin-polarised): 2.5 min on 16 vCPUs (Intel Xeon).", "r²SCAN single point (4 atoms, 4,290 k-points, spin-polarised): 61 s on 16 vCPUs (AMD EPYC).", "Together these used 2.0 vCPU-hours."]}}